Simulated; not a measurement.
{"formula": "NaCuNpBr6", "space_group": "P-31c", "property": "Mössbauer parameters", "of": {"nucleus": "237Np"}, "method": {"name": "r²SCAN+rVV10", "program": "dft", "known_error": "In our tests its isomer shifts missed 6 measured ones by 6 mm/s on average, of a range of 92."}, "notes": ["The parameters are for atoms at rest. They are calculated with harder PAW data than usual. Velocities are for the γ ray of 59.54 keV. They are calculated without the U, on the structure and in the magnetic order that r²SCAN+U+rVV10 gave. The coupling is eQVzz, for the ground level's tabulated quadrupole moment Q of +3886 mb (Stone, IAEA, INDC(NDS)-0833, 2021).", "The isomer shift is against NpAl₂, from the density at the nucleus by a straight line that is fitted to the measured shifts of 6 sites. So few sites, of which only one is in a metal, make the known error itself unsure. The one of Np(VI) was missed by 16 mm/s when it was left out of the fit. We haven't compared this nucleus's calculated couplings with measured ones.", "Spin–orbit coupling is left out, which can move the gradients at and beside Np. In our tests it moved some heavy elements' by next to nothing, and Bi's in Bi₂Se₃ by over half.", "The gradients are those of the magnetic state, whose order, uneven filling of the orbitals or slight distortion can give a site a gradient or an asymmetry that the structure's symmetry forbids.", "The remaining notes are on the crystal's structure and ground state.", "A partly filled 5f shell has several states in r²SCAN, and a calculation can end in one that is up to 0.1 eV per atom above the lowest, with another gap and another ranking of the magnetic orders.", "The ground state's moments on neptunium are the spins alone, without the orbital moments that spin–orbit coupling brings. The real moments on neptunium, and their order, may be quite different, or they may vanish.", "r²SCAN puts the filled 5f levels of neptunium too high and the empty ones too low, so the real gap may be much wider than r²SCAN's, as it was by 1.5 to 2 eV in our tests of three dioxides.", "r²SCAN+U+rVV10 can choose the wrong magnetic order, or give one to a crystal that really has none."], "caution": "The crystal's structure or ground state is in some doubt; see the notes after the results.", "values": {"sites": {"Np": {"isomer_shift_mm_per_s": 0, "quadrupole_coupling_mm_per_s": null}}}, "structure": {"cell": {"a": 6.817, "c": 13.062}, "sites": [["Na", "2b", 0, 0, 0], ["Cu", "2c", "1/3", "2/3", 0.25], ["Np", "2d", "2/3", "1/3", 0.25], ["Br", "12i", 0.0098, 0.3546, 0.1288]], "relaxed_in": "r²SCAN+U+rVV10 (U = 3 eV on Cu)", "starting_structure": "a calculated one from the Alexandria database"}, "ground_state": {"method": "r²SCAN+U+rVV10", "program": "dft", "energy_above_hull_meV_per_atom": 22, "magnetic_order": "ferromagnetic", "kind_of_order_is_decided_in_this_method": false}, "notes_on_the_results": {"notes": ["At Np the calculation gives a quadrupole coupling eQVzz of −3.12 mm/s, from Vzz = −1.59 along c and η = 0, with Vzz in 10²¹ V/m².", "No quadrupole coupling is given as a value, since the f shell may be partly filled, and this calculation can't be relied on for which of its orbitals are filled.", "No hyperfine field is given, since at Np it usually comes mostly from the 5f electrons' orbital moment, which needs spin–orbit coupling.", "The remaining notes are on the crystal's structure and ground state.", "The magnetic order is undecided, since the lowest states are too close to rank with confidence.", "The gap depends on the order: in r²SCAN+U+rVV10 and on the same k-points, another state, with opposed spins and no net moment, has a gap that is 0.07 eV wider."]}, "run_times": {"this_property": ["r²SCAN+rVV10 single point (18 atoms, 32 k-points, spin-polarised): 1.8 min on 4 vCPUs (AMD EPYC).", "r²SCAN+rVV10 single point (18 atoms, 75 k-points, spin-polarised): 49 s on 16 vCPUs (AMD EPYC).", "r²SCAN+rVV10 single point with electric field gradients (18 atoms, 75 k-points, spin-polarised, 800 eV cutoff): 83 s on 16 vCPUs (AMD EPYC).", "Together these used 42 vCPU-minutes."]}}